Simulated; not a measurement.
{"formula": "YbNi2Ge2", "space_group": "I4/mmm", "property": "plasma frequency and Fermi velocity", "method": {"name": "r²SCAN", "program": "The DFT code and BoltzTraP2 26.3.1", "known_error": "In our tests on 28 metals, its plasma frequencies missed the measured ones by 13% in the median and were mostly too high, most of all in the magnets Fe and FeSn, at 1.7 and 2.6 times the measured."}, "notes": ["BoltzTraP2 interpolated the bands from 556 irreducible k-points. The sums over the Fermi surface are at 300 K, without spin–orbit coupling. The plasma frequency is Drude's, unscreened. All electrons are taken to have one mean free path λ, which isn't calculated. Correlations that make electrons heavier are left out.", "The remaining notes are on the crystal's structure and ground state.", "r²SCAN binds trivalent Yb too weakly, by about 0.6 eV for each Yb atom beyond its usual error, and divalent YbCl₂ by 0.4, in our tests against measurement. It also puts Yb's filled 4f levels too high, which narrows the gap of a compound of divalent Yb or closes it."], "caution": "The crystal's structure or ground state is in some doubt; see the notes after the results.", "values": {"plasma_frequency_eV": 4.61, "rms_fermi_velocity_1e5_m_per_s": 3.91, "resistivity_times_mean_free_path_1e-16_ohm_m2": 9.41, "lowest_plasma_frequency_eV": 4.42, "highest_plasma_frequency_eV": 4.7, "resistivity_times_mean_free_path_along_best_axis_1e-16_ohm_m2": 8.79, "resistivity_times_mean_free_path_along_worst_axis_1e-16_ohm_m2": 11.0}, "structure": {"cell": {"a": 4.012, "c": 9.882}, "sites": [["Yb", "2a", 0, 0, 0], ["Ni", "4d", 0, 0.5, 0.25], ["Ge", "4e", 0, 0, 0.3709]], "relaxed_in": "r²SCAN", "starting_structure": "a calculated one from the Materials Project"}, "ground_state": {"method": "r²SCAN", "program": "dft", "energy_above_hull_meV_per_atom": 0, "magnetic_order": "none"}, "notes_on_the_results": {"notes": ["The plasma frequency is 4.70 eV in the ab plane and 4.42 along c, with a root mean square of 4.61. On their own k-mesh, these sums have 0.84 states per eV and atom at the Fermi level.", "The resistivity times λ is 8.79 × 10⁻¹⁶ Ω m² in the ab plane and 11.0 along c, with a harmonic mean of 9.41.", "The remaining notes are on the crystal's structure and ground state.", "Spin–orbit coupling takes the ground state's density of states at the Fermi level from 0.87 to 1.34 per eV per atom. So large a change may come from a sharp peak, and is then unreliable."]}, "run_times": {"this_property": ["r²SCAN single point with band energies, 4 runs (5 atoms, 576 k-points): from 17 s (bands at 89 k-points) to 25 s (bands at 264 k-points) on 4 vCPUs (AMD EPYC), summing to 87 s.", "r²SCAN single point with band energies (5 atoms, 576 k-points, bands at 556 k-points): 12 s on 16 vCPUs (AMD EPYC).", "BoltzTraP2, band interpolation and Boltzmann transport, 3 runs (5 atoms, 11 bands): from 19 s (89 irreducible k-points) to 22 s (556 irreducible k-points) on 4 vCPUs (Intel Xeon), summing to 60 s.", "Together these used 13 vCPU-minutes."]}}